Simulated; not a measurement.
{"formula": "YSeF", "space_group": "P2_1/m", "property": "point defect", "of": {"defect": "Cl on Se's site", "site": ["Se", "2e", 0.1602, 0.25, 0.9885]}, "method": {"name": "HSE06 supercell at one k-point, with the atoms held where r²SCAN left them after a search in PBEsol, and corrected for its size", "program": "VASP 6.6.1, with our DFT code for the band gap and the permittivities, and pydefect 0.10.1 for the correction"}, "notes": ["Only the nearest neighbours are listed, so longer bonds may be left out.", "The remaining notes are on the crystal's structure and ground state.", "The gap in r²SCAN is typically 20 to 30% too narrow, by our tests."], "caution": "Some of these results are doubtful; see the notes after them.", "structure": {"cell": {"a": 9.982, "b": 4.086, "c": 13.033, "beta": 104.73}, "sites": [["Y", "2e", 0.0389, 0.25, 0.3799], ["Y", "2e", 0.377, 0.25, 0.8864], ["Y", "2e", 0.5443, 0.25, 0.3726], ["Y", "2e", 0.8831, 0.25, 0.8609], ["Se", "2e", 0.1602, 0.25, 0.9885], ["Se", "2e", 0.3289, 0.25, 0.4819], ["Se", "2e", 0.5868, 0.25, 0.7708], ["Se", "2e", 0.7579, 0.25, 0.2642], ["F", "2e", 0.0859, 0.25, 0.2062], ["F", "2e", 0.5503, 0.25, 0.0444], ["F", "2e", 0.9128, 0.25, 0.6935], ["F", "2e", 1.0189, 0.25, 0.5501]], "relaxed_in": "r²SCAN", "starting_structure": "a calculated one from the Materials Project"}, "values": {"host_band_gap_eV": 3.05, "stable_charges": [1, 0], "further_charges_may_be_stable": true, "transition_levels": [{"charges": "+1/0", "above_valence_band_eV": 2.98, "below_conduction_band_eV": 0.07, "kind": "shallow donor"}]}, "ground_state": {"method": "r²SCAN", "program": "our DFT code", "energy_above_hull_meV_per_atom": 12, "magnetic_order": "none"}, "notes_on_the_results": {"notes": ["Charges from +1 to −1 were calculated, in a supercell of 72 atoms whose images lie 10.0 Å apart. There, at one mean-value k-point, away from Γ, VASP relaxed twelve defect structures with PBEsol, and then, with r²SCAN, the best at each charge that the defect held. A relaxation stops, often at its first step in the second functional, once it is predicted to gain under 4 meV more in the first or 8 meV in the second, and that gain is counted. One that runs out of steps may have up to 50 meV left. The size correction (after Kumagai and Oba) uses a static permittivity of 12.8 to 13.7 by axis. Of three sites it is on the one that is lowest at a charge of +1, by 0.11 and 0.19 eV in PBEsol. Its other charges were started only there, and on another site its levels may differ. Of the four sites that Se has, only three were calculated.", "VASP then ran HSE06 on two of the defect's structures and on the perfect cell, with the atoms held. Those are the states that were stable in r²SCAN or might become so, and the hybrid hasn't tested any other charge. The valence-band top is the perfect cell's highest level, moved by r²SCAN's step from its k-point to the true top, and the gap of 3.1 eV is HSE06's by our DFT code.", "As the Fermi level rises through the gap, the defect's charge goes from +1 to 0. (+1/0) is shallow: no deeper state of its electron was found, and a hydrogen-like model with a calculated band mass of 0.93 free-electron masses binds it by roughly 0.072 eV. No negative state was found to be stable in the gap (but no starting structure put a second electron into the first one's distortion).", "Counting from the valence-band top, the study from r²SCAN's energies, in the same gap, has (+1/0) at 2.87 eV. That study's energy at a charge of 0 isn't plain r²SCAN's, whose self-interaction tends to spread a carrier. The trapped electron's energy is taken from its orbital, as calculated in the same structure without that carrier. Not all of that study's levels are settled.", "At a charge of +1, it has 4 Y at 2.87 to 3.05 Å and 1 F at 3.02 Å, where Se had 4 Y at 2.81 to 2.94 Å and 1 F at 3.11 Å.", "In HSE06 some of the charge is in a band at a charge of 0, so that state is left out.", "At a charge of −1 the extra electrons spread widely from each of the search's usual starting structures that settled in PBEsol, whose conduction band lies too low. So four distorted starting structures were relaxed again at a k-point where that band lies 0.13 eV higher. None gave a settled structure with those electrons localised in the gap. A DX centre isn't ruled out.", "These further numbers aren't settled. A state at a charge of 0 isn't counted, since some of the charge is in a band. If it is counted, then by HSE06's own states, at +1 and 0, (+1/0) lies 0.10 eV inside the conduction band. The energy of so spread an electron depends on the cell. At its one k-point, the perfect crystal's lowest empty level lies 0.24 eV above the conduction-band bottom, and the electron gains up to 0.08 eV by exchange with itself.", "A shallow level's depth isn't the hybrid's own, since the model takes its mass and permittivity from the study in r²SCAN. HSE06 often makes so wide a gap too narrow, by a few tenths of an eV or, in the widest, by over 2 eV, so levels may lie further from one edge or both than is given, and one just inside the true gap may be missed."], "on_the_method": {"known_error": "Twenty donors' levels were 0.13 eV from measured ones on average, but the eight deeper than 0.1 eV were 0.3 off and the worst 1.2."}}, "run_times": {"this_property": ["Our DFT code, r²SCAN single point (24 atoms, 18 k-points): 19 s on 4 vCPUs (AMD EPYC).", "Our DFT code, HSE06 single point with band energies (24 atoms, 18 k-points, bands at 2 k-points): 4.5 min on 16 vCPUs (AMD EPYC).", "Our DFT code, r²SCAN single point with band energies (24 atoms, 36 k-points, bands at 4 k-points): 11 s on 16 vCPUs (AMD EPYC).", "Our DFT code, r²SCAN DFPT Γ-point phonons, permittivity and Born charges with their ground state (24 atoms, 36 k-points, further k-points of its own for the field's response): 3.0 min on 16 vCPUs (AMD EPYC).", "pydefect, finite-size charge corrections, 15 runs: 2 to 4 s each on 4 vCPUs, summing to 36 s.", "Its runs, timed or not, include those on the perfect crystal, and the semilocal search for the defect's structures."]}}